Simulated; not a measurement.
{"formula": "BiAuF8", "space_group": "P2_1/m", "property": "band gap under pressure", "method": {"name": "r²SCAN+rVV10, from cells of slightly less and more volume with the shape and atoms relaxed, at 0 K", "program": "dft", "known_error": "In our tests of r²SCAN on nine mostly stiff crystals without moments, the gap's dE/d ln V was on average 1.0 eV from the measured one and its dE/dP 7 meV per GPa, though a soft crystal's error per GPa can be many times that."}, "notes": ["The slopes leave out spin–orbit coupling, which can change them.", "The remaining notes are on the crystal's structure and ground state.", "In our tests on compounds of Rh, Ir, Pd, Pt or Au with oxygen or a halogen, the gap in r²SCAN+rVV10 was typically 30 to 50% narrower than HSE06's, which may itself be too wide."], "structure": {"cell": {"a": 6.25, "b": 6.567, "c": 7.088, "beta": 105.66}, "sites": [["Bi", "2e", 0.0785, 0.25, 0.4196], ["Au", "2e", 0.6973, 0.25, 0.8078], ["F", "2e", 0.4404, 0.25, 0.8982], ["F", "2e", 0.5081, 0.25, 0.5467], ["F", "2e", 0.8863, 0.25, 0.0713], ["F", "2e", 0.9712, 0.25, 0.7278], ["F", "4f", 0.1977, 0.5326, 0.6037], ["F", "4f", 0.2958, 0.0412, 0.1957]], "relaxed_in": "r²SCAN+rVV10", "starting_structure": "a guess, made by putting other elements into another crystal's structure, and relaxing or resizing it with learned potentials"}, "values": {"gap_slope_with_pressure_meV_per_GPa": -95.4, "gap_slope_with_log_volume_eV": 3.66, "least_direct_gap_slope_with_log_volume_eV": 3.74, "hydrostatic_bulk_modulus_GPa": 38.4}, "ground_state": {"method": "r²SCAN+rVV10", "program": "dft", "energy_above_hull_meV_per_atom": 0, "band_gap_eV": 1.74, "band_gap_with_spin_orbit_eV": 1.8, "magnetic_order": "none"}, "notes_on_the_results": {"notes": ["With 2% less and more volume (steps of 0.02 in ln V), and the shape and atoms relaxed, the pressure changes by +0.83 and −0.70 GPa, which is a bulk modulus of 38.4 GPa. Each 1% of volume changes a by 0.46%, b by 0.37% and c by 0.20%, and the angles too.", "The r²SCAN+rVV10 gap changes by −71 meV when squeezed and by +75 meV when stretched, so dE/d ln V is 3.66 eV and dE/dP is −95.4 meV per GPa.", "The least direct gap changes by −73 meV when squeezed and by +77 meV when stretched, so its dE/d ln V is 3.74 eV and its dE/dP is −97.5 meV per GPa."]}, "run_times": {"this_property": ["r²SCAN+rVV10 relaxation in a fixed cell, 9 runs (20 atoms, 150 k-points): from 10 s (2 steps) to 36 s (6 steps) on 16 vCPUs (AMD EPYC), summing to 4.0 min.", "r²SCAN+rVV10 single point with band energies, 3 runs (20 atoms, 36 k-points): from 10 s to 12 s (both of those: bands at 64 k-points) on 16 vCPUs (AMD EPYC), summing to 33 s.", "Together these used 72 vCPU-minutes."]}}